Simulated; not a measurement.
{"formula": "MnFe2O4", "space_group": "Fd-3m", "property": "relaxed structure and ground state", "method": {"name": "AM05", "program": "VASP 6.6.1", "in_general": "The crystal is relaxed with density functional theory in VASP, a plane-wave PAW code, using AM05, a GGA functional, with spin. DFT starts from a learned potential's guess (PET-MAD or PET-OMat) where that lies near the starting structure, and from the starting structure too where the guess goes far. A few collinear magnetic orders are tried wherever a moment survives, and the relaxation keeps the starting symmetry unless such an order lowers it. All this is at 0 K, for perfectly ordered crystals, without zero-point energy, spin–orbit coupling, a Hubbard U or long-range dispersion forces. VASP gives the energies, forces and stresses, and our own optimiser moves the atoms and the cell, with the stress corrected for the finite cutoff.", "caveats": ["The ground state's runs didn't search the filling of the open d or f shell, so a state of lower energy, perhaps with a gap, may have been missed.", "It is calculated as a normal spinel, with all the Mn on the tetrahedral sites. Real samples are partly inverted."]}, "values": {"volume_Å3_per_atom": 10.28, "density_g_per_cm3": 5.32, "band_gap_eV": 0.0, "magnetic_order": "ferrimagnetic", "net_spin_moment_μB_per_formula_unit": 5.0, "largest_atomic_spin_moment_μB": 3.51}, "structure": {"origin_choice": 2, "cell": {"a": 8.319}, "sites": [["Mn", "8a", 0.125, 0.125, 0.125], ["Fe", "16d", 0.5, 0.5, 0.5], ["O", "32e", 0.2543, 0.2543, 0.2543]], "relaxed_in": "AM05", "starting_structure": "a measured one from the Crystallography Open Database", "before_relaxation": {"space_group": "Fd-3m", "origin_choice": 2, "cell": {"a": 8.498}, "sites": [["Mn", "8a", 0.125, 0.125, 0.125], ["Fe", "16d", 0.5, 0.5, 0.5], ["O", "32e", 0.2639, 0.2639, 0.2639]]}}, "measured": ["The calculation began from the structure of COD 1528316 (Antic et al., The Journal of Physical Chemistry B, 2004)."], "notes_on_the_results": {"notes": ["Relaxed MnFe₂O₄: space group Fd-3m, 14 atoms in the primitive cell, 10.28 Å³ per atom, 5.32 g/cm³", "Neighbours: Mn has 4 O at 1.86 Å [MnO₄ tetrahedron]. Fe has 6 O at 2.04 Å [FeO₆ octahedron]. O has 1 Mn at 1.86 Å and 3 Fe at 2.04 Å. The shortest Fe–Fe distance is 2.94 Å, Mn–Fe 3.45 Å and Mn–Mn 3.60 Å.", "Elemental O couldn't be calculated in AM05, so there is no formation energy.", "Magnetism: ferrimagnetic, with a net moment of 5.00 μB per formula unit (μ₀M = 0.810 T). Spins are parallel out to 2.94 Å, and opposed in all of the Fe–Mn pairs at 3.45 Å and in none of the Mn–Mn pairs at 3.60 Å. The moments within atomic spheres, whose radii are about 0.4 of each atom's shortest bond and so grow with it, are Mn −2.83, Fe 3.51, O 0.20 μB.", "This is the lowest state found from 11 collinear starts. On the structure relaxed from parallel spins, rougher runs with fewer k-points give the states these energies in meV per Mn or Fe atom, by the share of pairs that are opposed: this order (none of Fe–Fe at 2.94 Å, all of Fe–Mn at 3.45 Å and none of Mn–Mn at 3.60 Å), 0; half of Fe–Fe at 2.94 Å, 3/4 of Fe–Mn at 3.45 Å and none of Mn–Mn at 3.60 Å, +112; 2/3 of Fe–Fe at 2.94 Å, half of Fe–Mn at 3.45 Å and half of Mn–Mn at 3.60 Å, +194. Some spins of a parallel start turned over by themselves, so there is no relaxed parallel state to compare with. The list leaves out further states, from +195 up.", "Band gap (AM05): none, as the valence and conduction bands overlap, by at least 0.13 eV. The density of states at the Fermi level, averaged over about 0.1 eV, is 0.29 per eV per atom. Its spin polarisation is 99%, in favour of the minority spin. It is a half-metal: the majority spin has a gap of 1.91 eV, with the Fermi level 0.13 eV above the gap's lower edge."]}, "run_times": {"this_calculation": ["VASP, AM05 single point, 13 runs (14 atoms): from 30 s (5×5×5 k-mesh, light settings) to 10 min (7×7×7 k-mesh, spin-polarised) on 16 vCPUs, summing to 30 min.", "VASP, AM05 single point, 2 runs (28 atoms, 64 k-points, spin-polarised, light settings): 3.9 to 6.7 min each on 32 vCPUs (AMD EPYC).", "The learned potential PET-OMat, finite-difference Hessian to precondition DFT's relaxation, 4 runs (14 atoms): 10 to 11 s each on 4 vCPUs, summing to 42 s.", "VASP, AM05 relaxation, 5 runs (14 atoms, spin-polarised): from 13 min (7×7×7 k-mesh, 4 steps) to 42 min (5×5×5 k-mesh, 10 steps) on 16 vCPUs, summing to 2.3 h.", "VASP, AM05 single point with band energies (14 atoms, 7×7×7 k-mesh, bands at 197 k-points, spin-polarised): 22 min on 16 vCPUs (AMD EPYC).", "Together these used 56 vCPU-hours."]}}